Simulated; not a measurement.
{"formula": "Ba3Ce2PaP6", "space_group": "C2/m", "property": "plasma frequency and Fermi velocity", "method": {"name": "r²SCAN+rVV10", "program": "The DFT code and BoltzTraP2 26.3.1", "known_error": "In our tests on 28 metals, its plasma frequencies missed the measured ones by 13% in the median and were mostly too high, most of all in the magnets Fe and FeSn, at 1.7 and 2.6 times the measured."}, "notes": ["BoltzTraP2 interpolated the bands from 504 irreducible k-points. The sums over the Fermi surface are at 300 K, without spin–orbit coupling. The plasma frequency is Drude's, unscreened. All electrons are taken to have one mean free path λ, which isn't calculated. Correlations that make electrons heavier are left out.", "In reality an actinide's 5f bands are much changed by spin–orbit coupling and by correlation, which are left out, so these figures are only a rough guide wherever those bands reach the Fermi level.", "These are the figures of the magnetic order that is given, and can change much with that order.", "Where Ce's 4f states lie at the Fermi level, their correlation can make the real velocity and plasma frequency far lower.", "The remaining notes are on the crystal's structure and ground state.", "Few compounds of Pa have been made, so a missing competing phase is likelier than usual.", "r²SCAN leaves the 4f electron of trivalent Ce at the Fermi level, which can make an insulator a metal. A partly filled 4f shell has several states in r²SCAN, and a calculation can end in one that is up to 0.1 eV per atom above the lowest.", "r²SCAN+rVV10 can give a metal moments that are too large, or that the real one lacks, and can choose the wrong order."], "caution": "Some of these results are doubtful; see the notes after them.", "values": {"plasma_frequency_eV": 0.19, "rms_fermi_velocity_1e5_m_per_s": 0.17, "resistivity_times_mean_free_path_1e-16_ohm_m2": 251, "lowest_plasma_frequency_eV": 0.13, "highest_plasma_frequency_eV": 0.21, "resistivity_times_mean_free_path_along_best_axis_1e-16_ohm_m2": 201, "resistivity_times_mean_free_path_along_worst_axis_1e-16_ohm_m2": 484, "spin_polarisation_of_current_percent": 100}, "structure": {"cell": {"a": 7.396, "b": 12.808, "c": 7.684, "beta": 108.7}, "sites": [["Ba", "2a", 0, 0, 0], ["Ba", "4g", 0, 0.3309, 0], ["Ce", "4h", 0, 0.1663, 0.5], ["Pa", "2d", 0, 0.5, 0.5], ["P", "4i", 0.2484, 0, 0.7058], ["P", "8j", 0.2284, 0.3397, 0.7046]], "relaxed_in": "r²SCAN+rVV10", "starting_structure": "a calculated one from the Alexandria database"}, "ground_state": {"method": "r²SCAN+rVV10", "program": "dft", "energy_above_hull_meV_per_atom": 0, "magnetic_order": "ferromagnetic", "kind_of_order_is_decided_in_this_method": false}, "notes_on_the_results": {"notes": ["The plasma frequency is 0.21 eV along a, 0.20 along b and 0.13 normal to the ab plane, with a root mean square of 0.19.", "The resistivity times λ is 201 × 10⁻¹⁶ Ω m² along a, 204 along b and 484 normal to the ab plane, with a harmonic mean of 251.", "The mean plasma frequency is 0.19 eV for the majority spin and 0.00 eV for the minority spin, which add in squares. In these sums the two spins have 1.36 and 0.00 states per eV and atom. With one relaxation time, the current's spin polarisation is 100%, in favour of the majority spin.", "A plasma frequency under 0.2 eV may be mostly the k-mesh's noise.", "The remaining notes are on the crystal's structure and ground state.", "The magnetic order is undecided, since the lowest states are too close to rank with confidence.", "The ground state's Fermi level lies less than 0.1 eV above a gap of about 0.5 eV, with 1 electron between them for every 12 atoms. DFT can miss strong correlation in the 5f bands of protactinium, so the real states at the Fermi level may be quite different."]}, "run_times": {"this_property": ["r²SCAN+rVV10 single point with band energies, 5 runs (12 atoms, 294 k-points, spin-polarised): from 48 s (bands at 75 k-points) to 2.4 min (bands at 320 k-points) on 16 vCPUs (Intel Xeon), summing to 8.4 min.", "BoltzTraP2, band interpolation and Boltzmann transport, 3 runs (12 atoms, 6 bands): from 2 s (185 irreducible k-points) to 3 s (504 irreducible k-points) on 4 vCPUs (AMD EPYC), summing to 8 s.", "Together these used 2.3 vCPU-hours."]}}